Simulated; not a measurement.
{"formula": "CrO(OH)", "space_group": "Pmn2_1", "property": "Bader charges", "method": {"name": "r²SCAN+U (U = 1 eV on Cr), with Bader's analysis of the density", "program": "our DFT code", "known_error": "In our tests on over 100 crystals, our DFT code's and VASP's mean charges of an element differed by 0.01 e in the median, and by about 0.3 e at most, in perchlorates, where our DFT code's match a calculation with all the electrons."}, "notes": ["A Bader charge is not an oxidation state: in a salt it's usually smaller, and in an alloy it also counts how the atoms share the space.", "Our own script averages the atoms' charges, and gives any maximum of the density on a bond between two like atoms of a non-metal or metalloid to those atoms.", "The remaining notes are on the crystal's structure and ground state.", "In our tests on oxides, the gap in r²SCAN with a U missed measured ones by 0.5 eV on average, and was about as often too wide as too narrow.", "r²SCAN+U can choose the wrong magnetic order, or give one to a crystal that really has none."], "values": {"mean_charges_e": {"Cr": 1.89, "O": -1.26, "H": 0.63}, "mean_basin_volumes_Å3": {"Cr": 7.7, "O": 11.2, "H": 1.1}}, "structure": {"cell": {"a": 2.957, "b": 4.338, "c": 4.88}, "sites": [["Cr", "2a", 0, 0.2344, 0], ["O", "2a", 0, 0.4886, 0.3544], ["O", "2a", 0, 1.0114, 0.65], ["H", "2a", 0, 0.2982, 0.4809]], "relaxed_in": "r²SCAN+U (U = 1 eV on Cr)", "starting_structure": "a measured one from the Crystallography Open Database"}, "ground_state": {"method": "r²SCAN+U", "program": "our DFT code", "energy_above_hull_meV_per_atom": 0, "magnetic_order": "antiferromagnetic"}, "run_times": {"this_property": ["Our DFT code, r²SCAN+U single point with Bader charges (16 atoms, 360 k-points, spin-polarised): 44 s on 16 vCPUs (AMD EPYC)."]}}